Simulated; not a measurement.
{"formula": "C15H13ClN4O2", "space_group": "P-1", "property": "electric field gradients and quadrupole couplings", "method": {"name": "r²SCAN+rVV10", "program": "dft", "known_error": "In our tests on 74 crystals, 83 quadrupole couplings of various elements lay typically 10% from the measured ones, and within 25% four times in five, though small ones can be far off."}, "notes": ["The gradients are for atoms at rest. Vzz is the tensor's principal value of largest size. A coupling is the size of eQVzz/h, for the isotope's tabulated quadrupole moment Q (Stone, IAEA, INDC(NDS)-0833, 2021). A site's number counts its element's sites in the structure's order.", "Our tests had no ²H, and no ¹⁴N in a molecule. Where water or a CH₃, NH₃ or NH₄ group turns, a measured coupling is an average, and can be far smaller.", "The remaining notes are on the crystal's structure and ground state.", "In a crystal of molecules, the gap in r²SCAN+rVV10 was typically 35 to 45% narrower than by G₀W₀ in our tests."], "caution": "Some of these results are doubtful; see the notes after them.", "values": {"sites": {"C1": {"Vzz_1e21_V_per_m2": 3.64, "asymmetry": 0.08}, "C2": {"Vzz_1e21_V_per_m2": 1.81, "asymmetry": 0.9}, "C3": {"Vzz_1e21_V_per_m2": 2.76, "asymmetry": 0.91}, "C4": {"Vzz_1e21_V_per_m2": -3.72, "asymmetry": 0.48}, "C5": {"Vzz_1e21_V_per_m2": 1.49, "asymmetry": 0.41}, "C6": {"Vzz_1e21_V_per_m2": 2.56, "asymmetry": 0.25}, "C7": {"Vzz_1e21_V_per_m2": 3.16, "asymmetry": 0.15}, "C8": {"Vzz_1e21_V_per_m2": 1.69, "asymmetry": 0.74}, "C9": {"Vzz_1e21_V_per_m2": 3.12, "asymmetry": 0.12}, "C10": {"Vzz_1e21_V_per_m2": 2.62, "asymmetry": 0.87}, "C11": {"Vzz_1e21_V_per_m2": 2.47, "asymmetry": 0.23}, "C12": {"Vzz_1e21_V_per_m2": 0.44, "asymmetry": 0.35}, "C13": {"Vzz_1e21_V_per_m2": -3.6, "asymmetry": 0.03}, "C14": {"Vzz_1e21_V_per_m2": -3.5, "asymmetry": 0.04}, "C15": {"Vzz_1e21_V_per_m2": 4.0, "asymmetry": 0.13}, "H1": {"Vzz_1e21_V_per_m2": 2.65, "asymmetry": 0.22, "isotope": "2H", "quadrupole_coupling_size_MHz": 0.183, "highest_NQR_line_MHz": 0.148}, "H2": {"Vzz_1e21_V_per_m2": 2.81, "asymmetry": 0.03, "isotope": "2H", "quadrupole_coupling_size_MHz": 0.194, "highest_NQR_line_MHz": 0.147}, "H3": {"Vzz_1e21_V_per_m2": 2.8, "asymmetry": 0.02, "isotope": "2H", "quadrupole_coupling_size_MHz": 0.193, "highest_NQR_line_MHz": 0.146}, "H4": {"Vzz_1e21_V_per_m2": 2.83, "asymmetry": 0.07, "isotope": "2H", "quadrupole_coupling_size_MHz": 0.195, "highest_NQR_line_MHz": 0.15}, "H5": {"Vzz_1e21_V_per_m2": 2.74, "asymmetry": 0.07, "isotope": "2H", "quadrupole_coupling_size_MHz": 0.189, "highest_NQR_line_MHz": 0.145}, "H6": {"Vzz_1e21_V_per_m2": 2.8, "asymmetry": 0.07, "isotope": "2H", "quadrupole_coupling_size_MHz": 0.193, "highest_NQR_line_MHz": 0.148}, "H7": {"Vzz_1e21_V_per_m2": 2.79, "asymmetry": 0.02, "isotope": "2H", "quadrupole_coupling_size_MHz": 0.193, "highest_NQR_line_MHz": 0.145}, "H8": {"Vzz_1e21_V_per_m2": 2.65, "asymmetry": 0.08, "isotope": "2H", "quadrupole_coupling_size_MHz": 0.183, "highest_NQR_line_MHz": 0.141}, "H9": {"Vzz_1e21_V_per_m2": 2.9, "asymmetry": 0.07, "isotope": "2H", "quadrupole_coupling_size_MHz": 0.2, "highest_NQR_line_MHz": 0.154}, "H10": {"Vzz_1e21_V_per_m2": 2.56, "asymmetry": 0.23, "isotope": "2H", "quadrupole_coupling_size_MHz": 0.177, "highest_NQR_line_MHz": 0.143}, "H11": {"Vzz_1e21_V_per_m2": 3.54, "asymmetry": 0.14, "isotope": "2H", "quadrupole_coupling_size_MHz": 0.245, "highest_NQR_line_MHz": 0.192}, "H12": {"Vzz_1e21_V_per_m2": 3.22, "asymmetry": 0.17, "isotope": "2H", "quadrupole_coupling_size_MHz": 0.222, "highest_NQR_line_MHz": 0.176}, "H13": {"Vzz_1e21_V_per_m2": 2.64, "asymmetry": 0.07, "isotope": "2H", "quadrupole_coupling_size_MHz": 0.182, "highest_NQR_line_MHz": 0.14}, "O1": {"Vzz_1e21_V_per_m2": -12.7, "asymmetry": 0.73, "isotope": "17O", "quadrupole_coupling_size_MHz": 7.85, "highest_NQR_line_MHz": 2.17}, "O2": {"Vzz_1e21_V_per_m2": -15.9, "asymmetry": 0.91, "isotope": "17O", "quadrupole_coupling_size_MHz": 9.81, "highest_NQR_line_MHz": 2.64}, "N1": {"Vzz_1e21_V_per_m2": -5.95, "asymmetry": 0.51, "isotope": "14N", "quadrupole_coupling_size_MHz": 2.94, "highest_NQR_line_MHz": 2.58}, "N2": {"Vzz_1e21_V_per_m2": -7.04, "asymmetry": 0.48, "isotope": "14N", "quadrupole_coupling_size_MHz": 3.48, "highest_NQR_line_MHz": 3.03}, "N3": {"Vzz_1e21_V_per_m2": -5.95, "asymmetry": 0.62, "isotope": "14N", "quadrupole_coupling_size_MHz": 2.94, "highest_NQR_line_MHz": 2.66}, "N4": {"Vzz_1e21_V_per_m2": -7.76, "asymmetry": 0.35, "isotope": "14N", "quadrupole_coupling_size_MHz": 3.83, "highest_NQR_line_MHz": 3.21}, "Cl": {"Vzz_1e21_V_per_m2": 34.9, "asymmetry": 0.16, "Vzz_axis": "towards a neighbouring C", "isotope": "35Cl", "quadrupole_coupling_size_MHz": 69.0, "highest_NQR_line_MHz": 34.6}}}, "structure": {"cell": {"a": 6.639, "b": 10.067, "c": 11.047, "alpha": 90.99, "beta": 84.62, "gamma": 79.23}, "sites": [["C", "2i", -0.0072, 0.3819, 0.3116], ["C", "2i", 0.0388, 0.5084, 0.7749], ["C", "2i", 0.0798, 0.8297, 0.6018], ["C", "2i", 0.0844, 0.296, 0.9324], ["C", "2i", 0.1258, 0.7191, 0.6811], ["C", "2i", 0.111, 0.6282, 0.0763], ["C", "2i", 0.1328, 0.5223, 0.1553], ["C", "2i", 0.1513, 0.3771, 0.3883], ["C", "2i", 0.2346, 0.434, 0.7889], ["C", "2i", 0.2059, 0.2639, 0.4619], ["C", "2i", 0.2578, 0.3276, 0.8676], ["C", "2i", 0.2596, 0.8938, 0.2373], ["C", "2i", 0.255, 0.4855, 0.4], ["C", "2i", 0.2884, 0.7221, 0.754], ["C", "2i", 0.4074, 0.9907, 0.2416], ["H", "2i", 0.1294, 0.08, 0.5098], ["H", "2i", 0.1243, 0.9245, 0.3026], ["H", "2i", 0.207, 0.8904, 0.1467], ["H", "2i", 0.2428, 0.6518, 0.0214], ["H", "2i", 0.2837, 0.4603, 0.1609], ["H", "2i", 0.3691, 0.4561, 0.7358], ["H", "2i", 0.3323, 0.7914, 0.2586], ["H", "2i", 0.3307, 0.0942, 0.2264], ["H", "2i", 0.4084, 0.2689, 0.8787], ["H", "2i", 0.4099, 0.1624, 0.5743], ["H", "2i", 0.4101, 0.9593, 0.6398], ["H", "2i", 0.454, 0.3202, 0.5289], ["H", "2i", 0.4641, 0.0353, 0.8299], ["O", "2i", 0.1772, 0.9238, 0.5906], ["O", "2i", 0.5162, 0.0144, 0.6413], ["N", "2i", 0.089, 0.167, 0.4625], ["N", "2i", 0.3402, 0.5735, 0.4175], ["N", "2i", 0.3628, 0.2495, 0.5282], ["N", "2i", 0.4238, 0.7251, 0.8125], ["Cl", "2i", 0.1132, 0.1584, 0.0251]], "relaxed_in": "r²SCAN+rVV10", "starting_structure": "a measured one from the Crystallography Open Database"}, "ground_state": {"method": "r²SCAN+rVV10", "program": "dft", "energy_above_hull_meV_per_atom": 257, "magnetic_order": "none"}, "notes_on_the_results": {"notes": ["By Löwdin's projections, Cl's p orbital along the axis of Vzz holds 1.27 electrons, and the two across it 1.93 each on average. These counts move charge from anions to cations, so they compare only between sites with like neighbours, and to about 0.03 electron. In our tests such counts followed large changes of a gradient, but not always those of about 10%.", "Where the asymmetry is near 1, Vzz's sign and axis say little.", "The remaining notes are on the crystal's structure and ground state.", "Its volume ends 8% smaller than in the measured structure from which it began. The calculation leaves out thermal and zero-point expansion."]}, "run_times": {"this_property": ["r²SCAN+rVV10 single point with electric field gradients (70 atoms, 60 k-points): 42 s on 16 vCPUs (Intel Xeon).", "r²SCAN+rVV10 single point (70 atoms, 60 k-points): 1.8 min on 16 vCPUs (Intel Xeon).", "Together these used 39 vCPU-minutes."]}}